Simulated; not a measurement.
{"formula": "CsPb2F5", "space_group": "I4/mmm", "property": "relaxed structure and formation energy", "method": {"name": "r²SCAN+rVV10", "program": "dft", "known_error": "On layered crystals in our tests, it missed measured formation enthalpies by 0.08 eV per atom and volumes by 1.9% on average; but in 131 F-rich crystals, r²SCAN+rVV10, mostly without a U, made every volume smaller than the measured one, by 6% on average. Its competing phases and elements may have used any of our builds. Put on one zero, their energies agreed within 0.13 meV per atom in nine of ten, but about one magnetic run in fifty ended in another state."}, "notes": ["A learned potential took the relaxation's first steps, and DFT finished it. No distortion of lower symmetry was looked for, except any that an order of spins or orbitals brings, so the crystal may be unstable against one.", "The values with spin–orbit coupling rest on a further run, with no atom moved. All the others leave it out. In our tests on four compounds of Pb, formation energies lay 0.12 eV per atom below measured enthalpies on average without the coupling, and 0.03 below with it.", "The hull is built from a list of measured and predicted phases of these elements, in the same method. Most of those were relaxed by a learned potential and then loosely by DFT, which in a few left the potential's cell as it was.", "Without spin–orbit coupling, which lowers free atoms of Tl, Pb, Bi and Po, the cohesive energy is too high.", "A label such as F1 counts that element's sites, in the structure's order.", "The formation energy is relative to bcc Cs, fcc Pb and F₂ molecules.", "Our list of phases has no other structure of this formula, so none was compared.", "Without spin–orbit coupling, the gap in r²SCAN+rVV10 of a halide of Tl or Pb is typically about 10% too narrow.", "With spin–orbit coupling a gap in r²SCAN+rVV10 is usually too narrow, so it needn't be nearer the real one than the gap without."], "structure": {"cell": {"a": 4.701, "c": 13.461}, "sites": [["Cs", "2a", 0, 0, 0], ["Pb", "4e", 0, 0, 0.3281], ["F", "2b", 0, 0, 0.5], ["F", "8g", 0, 0.5, 0.1403]], "relaxed_in": "r²SCAN+rVV10", "before_relaxation": {"source": "a calculated one from the Alexandria database", "space_group": "I4/mmm", "cell": {"a": 4.804, "c": 14.571}, "sites": [["Cs", "2a", 0, 0, 0], ["Pb", "4e", 0, 0, 0.3389], ["F", "2b", 0, 0, 0.5], ["F", "8g", 0, 0.5, 0.1379]]}}, "values": {"formation_energy_eV_per_atom": -2.674, "energy_above_hull_meV_per_atom": 15, "cohesive_energy_eV_per_atom": 4.1, "band_gap_eV": 4.07, "gap_is_direct": true, "least_direct_gap_eV": 4.07, "density_g_per_cm3": 7.17, "volume_Å3_per_atom": 18.59, "magnetic_order": "none", "formation_energy_with_spin_orbit_eV_per_atom": -2.587, "band_gap_with_spin_orbit_eV": 3.58, "least_direct_gap_with_spin_orbit_eV": 3.58, "dimensions_of_bonding": 2, "is_polar": false, "nearest_neighbours_Å": {"Pb–F": 2.31, "Cs–F": 3.02}, "neighbours": {"Cs": "12 F (8 at 3.02 and 4 at 3.32 Å) [CsF₁₂ cuboctahedron]", "Pb": "5 F (1 at 2.31 and 4 at 2.39 Å)", "F1": "2 Pb at 2.31 Å (180° apart) and 4 Cs at 3.32 Å", "F2": "2 Pb at 2.39 Å (159° apart) and 2 Cs at 3.02 Å"}, "shortest_distances_of_other_pairs_Å": {"Pb–Pb": 3.93}, "lowest_mixture_of_other_formulas": [{"formula": "CsPbF3", "space_group": "Pnma", "share_of_atoms": 0.625, "formation_energy_eV_per_atom": -2.747, "structure_is_by_analogy": true}, {"formula": "PbF2", "space_group": "Pnma", "share_of_atoms": 0.375, "formation_energy_eV_per_atom": -2.591, "structure_is_from": "the Materials Project"}], "energy_above_that_mixture_meV_per_atom": 15}, "notes_on_the_results": {"notes": ["Through its 5 F, Pb shares corners with 5 Pb (Pb–F–Pb 159 to 180°). That count leaves out Cs.", "The strongest bonds, judged by their lengths, form layers, and the shortest contact between those is F–F at 2.95 Å.", "The CsPbF₃ in the mixture lies 22 meV per atom below a measured form, which is in space group Pm-3m (COD 1525673).", "No moments survive from a start with parallel spins.", "The band gap is direct, at the zone-boundary point k = (0.5, 0.5, 0). Here k is in the reciprocal axes of the conventional cell."]}, "run_times": {"relaxation_and_ground_state": ["The learned potential PET-MAD, first guess at the structure, which DFT may not use (8 atoms): 12 s on 4 vCPUs (Intel Xeon).", "r²SCAN+rVV10 single point, 2 runs (8 atoms): 3 s (36 k-points) and 5 s (75 k-points, spin-polarised) on 4 vCPUs.", "r²SCAN+rVV10 relaxation (8 atoms, 75 k-points, 7 steps): 4 s on one H100 GPU.", "r²SCAN+rVV10 relaxation (8 atoms, 243 k-points, 2 steps): 11 s on 4 vCPUs (Intel Xeon 6975P-C).", "r²SCAN+rVV10 single point with band energies (8 atoms, 75 k-points, bands at 55 k-points): 5 s on 16 vCPUs (Intel Xeon).", "r²SCAN+rVV10 single point with band energies (8 atoms, 75 k-points, bands at 4 k-points): 3 s on 4 vCPUs (AMD EPYC 9R45).", "r²SCAN+rVV10+SOC single point with band energies (8 atoms, 36 k-points, bands at 9 k-points): 3 s on one H100 GPU.", "r²SCAN+rVV10+SOC single point with band energies (8 atoms, 36 k-points, with a search for the band edges over many further k-points): 7 s on 16 vCPUs (Intel Xeon).", "Together these used 5.5 vCPU-minutes and 7 s of an H100."]}}